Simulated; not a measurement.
{"formula": "BaIn4Sn2", "space_group": "Cmmm", "property": "optical response and colour of a metal", "method": {"name": "r²SCAN", "program": "dft", "known_error": "In our tests on 21 metals, its reflectance near 633 nm missed the measured one by 4 percentage points in the median, but by 19 to 28 in copper, TiN and AuAl₂, and in an earlier test by 38 in VN."}, "notes": ["The spectrum is that of independent particles, without local fields or spin–orbit coupling. The free electrons' damping isn't calculated, but taken as 0.1 eV. The transitions between bands are smeared by 0.1 eV, and their lifetimes, which would smooth peaks and dips, are left out.", "A reflectance is a flat surface's at normal incidence, and the colour is that of its mirror reflection in daylight. They and ε are means over polarisations. The film is free-standing and has that mean ε, and the sunlight is AM1.5G. The sphere is far smaller than the wavelength, and a value for a range is a mean over photon energy. The dip is the lowest clear local minimum from 390 to 750 nm, and its place is only rough.", "The lowest plasmon is taken as the first energy at which ε₁ rises through zero with an ε₂ under 2, or under 5 if that zero is sharp. The strongest peak of energy loss can lie far higher. Over 8 eV ε₁ often grazes zero, so the plasmon can be many eV wide, and another zero could have counted. Its energy hasn't been tested against measurement.", "The remaining notes are on the crystal's structure and ground state.", "r²SCAN puts grey tin, the reference for Sn, about 0.1 eV per atom too far below white tin, the metal (against the real difference in Mehl et al., arXiv:2010.07168). So a metal's formation energy can be about 0.1 eV too high for each Sn atom, as our fit to measured intermetallics also finds, with a wide scatter. That changes its energy above the hull only where elemental Sn is a competing phase."], "structure": {"cell": {"a": 5.254, "b": 16.924, "c": 4.821}, "sites": [["Ba", "2a", 0, 0, 0], ["In", "4i", 0, 0.3006, 0], ["In", "4j", 0, 0.1826, 0.5], ["Sn", "4j", 0, 0.4144, 0.5]], "relaxed_in": "r²SCAN", "starting_structure": "a calculated one from the Alexandria database"}, "values": {"unscreened_plasma_energy_of_free_electrons_eV": 4.65, "least_unscreened_plasma_energy_over_polarisations_eV": 4.04, "polarisation_of_plasmon_and_onset": "along a", "lowest_plasmon_eV": 10.75, "interband_onset_eV": null, "reflectance_percent": {"450 nm": 65, "550 nm": 70, "633 nm": 70, "650 nm": 70}, "permittivity_at_633_nm": {"ε1": -15, "ε2": 27}, "dip_in_reflectance": {"wavelength_nm": 440, "reflectance_percent": 64}, "interband_ε2": {"0.5 eV": 86, "0.75 eV": 55, "1 eV": 60, "1.25 eV": 50, "1.5 eV": 36, "2 eV": 26, "3 eV": 15, "5 eV": 2.6}, "plasmonic_quality_−ε1/ε2_at_633_nm": 0.55, "colour_CIELAB": {"L*": 87, "a*": -2, "b*": 4, "C*": 4}, "sunlight_absorbed_by_an_opaque_piece_percent": 29, "daylight_through_a_10_nm_film_percent": 17, "width_of_hyperbolic_range_eV": 0.0, "absorption_of_a_small_sphere_in_water_um2_per_um3": {"400 to 700 nm": 12, "700 to 1350 nm": 3.2}, "mean_interband_ε2_from_800_to_2500_nm": 54}, "ground_state": {"method": "r²SCAN", "program": "dft", "energy_above_hull_meV_per_atom": 100, "magnetic_order": "none"}, "notes_on_the_results": {"notes": ["The free electrons' plasma energy is 4.65 eV (5.6 along a, 4.0 along b and 4.1 along c). The plasmon is given for light polarised along a, where the crystal conducts best. With the transitions between bands, the lowest plasmon lies at 10.75 eV, where that polarisation's ε₁ rises through zero and ε₂, with the free electrons' part, is 0.22.", "For light polarised along a, the ε₂ of the transitions between bands is already over 1 at 0.3 eV, the lowest energy that is looked at, so no onset is given. A clear window, in which it stays under 1 just above the plasmon, is looked for only where the plasmon lies under 5 eV.", "At 633 nm, depending on the polarisation, it reflects 68% along a, 72% along b and 70% along c, a contrast of 5 points by the unrounded values.", "The absorption of a small sphere of it in water has no strong, clear peak between 0.5 and 5 eV, but rises to 120 μm² per μm³ by 5 eV. The sphere's plasmon needs ε₁ near −3.5 and a small ε₂.", "From 0.65 eV to 1.06 eV, ε₁ is negative for one polarisation and positive for another. But to count as hyperbolic it has to be larger in size than ε₂ in both, and no such range is 0.05 eV wide. Within that stretch it comes nearest at 0.95 eV, where ε is −21 + 46i along a, −4.1 + 88i along b and 4.6 + 52i along c.", "The remaining notes are on the crystal's structure and ground state.", "Another structure of this formula, one from Alexandria in space group P4_2/mnm, lies 15 meV per atom below the crystal."]}, "run_times": {"this_property": ["r²SCAN single point with independent-particle optics (7 atoms, 280 k-points, 140-point k-mesh for the optics, 111 bands, k·p interpolation between the k-points): 72 s on 4 vCPUs (Intel Xeon)."]}}